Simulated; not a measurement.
{"formula": "Cd2TeSe", "space_group": "P-4m2", "property": "band gap", "method": {"name": "HSE06, without phonons or spin–orbit coupling, but for the values that name the coupling", "program": "dft", "known_error": "In our tests on 150 semiconductors to which it gave 1 to 4 eV, HSE06 missed the measured gap by 0.3 eV on average, and was up to about 1 eV too narrow in ionic ones."}, "notes": ["The change that spin–orbit coupling makes to the gap is from HSE06 made self-consistent with it.", "In our tests on 16 gaps under 4 eV, HSE06 with the coupling was 0.2 eV narrower than measured on average, and it can be 1 eV narrower in an ionic crystal."], "values": {"band_gap_eV": 1.35, "gap_type": "direct", "valence_top_at": "Γ", "conduction_bottom_at": "Γ", "least_direct_gap_eV": 1.35, "band_gap_with_spin_orbit_eV": 1.11, "least_direct_gap_with_spin_orbit_eV": 1.11}, "structure": {"cell": {"a": 4.469, "c": 6.289}, "sites": [["Cd", "2g", 0, 0.5, 0.2681], ["Te", "1a", 0, 0, 0], ["Se", "1c", 0.5, 0.5, 0.5]], "relaxed_in": "r²SCAN+rVV10", "starting_structure": "a calculated one from the Materials Project"}, "ground_state": {"method": "r²SCAN+rVV10", "program": "dft", "energy_above_hull_meV_per_atom": 15, "band_gap_eV": 0.91, "band_gap_with_spin_orbit_eV": 0.7, "magnetic_order": "none"}, "run_times": {"this_property": ["HSE06 single point, 2 runs (4 atoms): 9 s (32 k-points) and 15 s (108 k-points) on 16 vCPUs (AMD EPYC).", "HSE06+SOC single point (4 atoms, 32 k-points): 97 s on 16 vCPUs (Intel Xeon).", "Together these used 32 vCPU-minutes."]}}